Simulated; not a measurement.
{"formula": "Li2MgSi", "space_group": "P-43m", "property": "point defect", "of": {"defect": "Tb on Li's site", "site": ["Li", "4e", 0.227, 0.227, 0.227]}, "method": {"name": "r²SCAN supercell at one k-point, searched from several starting structures in PBEsol, corrected for its size, and set against HSE06's band edges, with the 4f electrons of Tb held in the core, as many as Tb³⁺ has", "program": "VASP 6.6.1, with our DFT code for the band edges and the permittivity, and pydefect 0.10.1 for the correction", "known_error": "This sort of defect wasn't checked systematically, but donors' levels deeper than 0.1 eV were 0.4 eV from measured ones on average, and anion vacancies' 0.6 eV; any level at which the 4f shell of Tb gains or loses an electron is missing, and so is any charge that needs one; formation energies were 0.5 eV off for Schottky and Frenkel pairs, nearly all in halides, and a like calculation of neutral oxygen vacancies was 0.8 eV off."}, "notes": ["Aligned by the mean electrostatic potential, HSE06's valence-band top lies 0.18 eV below r²SCAN's, and its conduction-band bottom 0.04 eV below r²SCAN's, whose gap is 0.36 eV with the supercell's settings. Unless it is said below, a deep level stays put while those edges move, so its depth changes by that edge's shift.", "The 4f electrons of Tb are held in the core, so any band edge, level or trapping that they would bring is left out.", "Only the nearest neighbours are listed, so longer bonds may be left out.", "The remaining notes are on the crystal's structure and ground state.", "A real form can lie above another if it is made at high pressure or temperature. DFT can also misrank two forms, as r²SCAN puts rutile above anatase, and hcp Co above bcc."], "caution": "Some of these results are doubtful; see the notes after them.", "values": {"host_band_gap_eV": 0.49, "stable_charges": [2, 1, 0], "further_charges_may_be_stable": true, "transition_levels": [{"charges": "+2/+1", "above_valence_band_eV": 0.41, "below_conduction_band_eV": 0.09}, {"charges": "+1/0", "above_valence_band_eV": null, "below_conduction_band_eV": null}], "formation_energy_with_fermi_level_at_valence_band_top_eV": {"+2": 1.23, "+1": 1.64, "0": null}, "formation_energy_with_fermi_level_in_mid_gap_eV": 1.73, "growth_for_these_energies": {"favours_the_defect": "most", "chemical_potentials_from_elements_at_0_K_eV": {"Tb": -1.18, "Li": -0.14}, "in_equilibrium_with": ["solid Li₁₄MgSi₄ from the Materials Project", "solid LiMg₂ from the Materials Project", "solid Tb₂MgSi₂ from the Materials Project"]}, "unpaired_electrons_outside_4f_shells": {"+2": 0, "+1": 1}}, "structure": {"cell": {"a": 6.348}, "sites": [["Li", "1a", 0, 0, 0], ["Li", "3d", 0.5, 0, 0], ["Li", "4e", 0.227, 0.227, 0.227], ["Mg", "1b", 0.5, 0.5, 0.5], ["Mg", "3c", 0, 0.5, 0.5], ["Si", "4e", 0.7526, 0.7526, 0.7526]], "relaxed_in": "r²SCAN", "starting_structure": "a calculated one from the Materials Project"}, "ground_state": {"method": "r²SCAN", "program": "our DFT code", "energy_above_hull_meV_per_atom": 7, "magnetic_order": "none"}, "notes_on_the_results": {"notes": ["Charges from +2 to 0 were calculated, in a supercell of 64 atoms whose images lie 11.0 Å apart. There, at one mean-value k-point, away from Γ, VASP relaxed 13 defect structures with PBEsol, and then, with r²SCAN, the best at each charge that the defect held. A relaxation stops, often at its first step in the second functional, once it is predicted to gain under 4 meV more in the first or 8 meV in the second, and that gain is counted. One that runs out of steps may have up to 50 meV left. The size correction (after Kumagai and Oba) uses a static permittivity of 25, from our DFT code's perturbation theory with r²SCAN. That functional gives this crystal a direct gap of only 0.46 eV, so the permittivity is a rough one, from a coarse k-mesh that avoids the points of high symmetry. Of three sites it is on the one that is lowest at a charge of +2, by 0.00 and 0.43 eV in PBEsol. Its other charges were started only there, and on another site its levels may differ.", "The level (+1/0) isn't given: a further electron may well be held like the one before it, but this method can't show how deeply. It isn't known whether the defect can turn negative. At a charge of +1 the electron has a wide orbital made of the band's own states, so that electron's energy is counted from the conduction-band bottom, and moves with it from r²SCAN to HSE06.", "At a charge of +2, it has 4 Li at 2.74 to 2.86 Å, 6 Si at 2.95 to 3.29 Å and 4 Mg at 3.00 to 3.11 Å, where Li had 4 Li at 2.50 to 2.68 Å, 4 Mg at 2.84 to 3.00 Å and 6 Si at 3.02 to 3.34 Å. At a charge of +1, with one unpaired electron, it has 4 Li at 2.75 to 2.87 Å, 6 Si at 2.95 to 3.29 Å and 4 Mg at 3.00 to 3.10 Å, where Li had 4 Li at 2.50 to 2.68 Å, 4 Mg at 2.84 to 3.00 Å and 6 Si at 3.02 to 3.34 Å.", "These further numbers aren't settled. By r²SCAN's own states, at +2, +1 and 0, (+1/0) lies 0.08 eV inside the conduction band. A carrier in a wide orbital is counted from its band edge there, and moves with it from r²SCAN to HSE06. The energy of so spread an electron depends on the cell. At its one k-point, the perfect crystal's lowest empty level lies 0.16 eV above the conduction-band bottom.", "These numbers aren't settled, and are only for information. With the Fermi level at the valence-band top, the formation energy came out at 2.12 eV or less at a charge of 0. A bound isn't a run's energy, but that of the next charge with a weakly bound carrier added.", "The remaining notes are on the crystal's structure and ground state.", "The crystal lies 7 meV per atom above another structure of this formula, one from our own calculations in space group P6_3mc.", "In r²SCAN, a gap as narrow as this crystal's is often half the real one, or less."]}, "run_times": {"this_property": ["Our DFT code, r²SCAN single point (16 atoms, 54 k-points): 8 s on 4 vCPUs (AMD EPYC).", "Our DFT code, HSE06 single point with band energies (16 atoms, 54 k-points, bands at 2 k-points): 37 s on 16 vCPUs (AMD EPYC).", "Our DFT code, r²SCAN single point with band energies (16 atoms, 5×5×5 k-mesh, bands at 4 k-points): 8 s on 4 vCPUs (AMD EPYC).", "Our DFT code, r²SCAN DFPT permittivity and Born charges with their ground state (16 atoms, 32 k-points): 2.0 min on 4 vCPUs (AMD EPYC).", "Our DFT code, r²SCAN DFPT Γ-point phonons with their ground state (16 atoms, 32 k-points): 2.8 min on 16 vCPUs (AMD EPYC).", "pydefect, finite-size charge corrections, 9 runs: 1 to 3 s each on 4 vCPUs (AMD EPYC), summing to 19 s.", "Its runs, timed or not, include those on the perfect crystal, and any on an element, but not those behind its hull of competing phases."]}}